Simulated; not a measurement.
{"property": "adsorption energy", "adsorbate": "aniline", "adsorbate_name": "aniline", "adsorbate_formula": "C6H7N", "surface": "TiN(111), with a full layer of F in the places of the next N", "series": ["Adsorption of aniline on TiN(111), changing how the surface is ended"], "definition": "The energy of the slab with one adsorbate, less those of the relaxed clean slab and the free adsorbate, so that a negative one means binding. It has no zero-point, thermal or spin–orbit term.", "method": "Plane-wave PAW DFT, with a dipole correction and Gaussian smearing of 0.2 eV, extrapolated to none. r²SCAN+rVV10 relaxed the slabs at a cutoff of 570 eV with a shifted 2×2 mesh, and their energies are single points with a shifted 3×3 mesh. rev-vdW-DF2 and vdW-DF2 each relaxed the lowest structure and its references again, with no search of its own (so a looser form may be lower in it) and with the slab scaled to its own lattice, at 510 eV (570 for vdW-DF2). The free adsorbate is in a box, at Γ with 0.01 eV of smearing, relaxed from a conformer that the learned potential OrbMol chose. The DFT code's cutoffs are the middle of a smooth edge, and its single points have its search for lower electronic states. The slab's runs have no spin.", "slab": "The slab was cut from the bulk crystal, with 7 atomic layers, of which 4 are Ti. The lowest 3 are held at the bulk's places. A held layer of O covers its back. Its cell has 48 Ti, 36 N, 12 F and 12 O, and one adsorbate on one side, which is 1.08 per nm².", "search": "The learned potential PET-MAD with D3 and another learned potential proposed poses from 240 starts and 50 further moves. DFT took a few steps in 10 trials, and went on to relax 4. The search was for the whole molecule, and didn't look for its reactions, whose products may lie much lower. Starts were put in contact, so a barrier may lie between the gas and a structure here.", "known_errors": "This sort of face wasn't checked against measurements. On others r²SCAN+rVV10 mostly bound small adsorbates too strongly, with mean errors of 23% for atoms, radicals and CO on bare metals, 31% for other molecules there and 41% on bare conducting compounds. Against the RPA on its own structures, on Cu, Ru, Mo and TiN, r²SCAN+rVV10 bound molecules more strongly by 0.42 eV on average (44%, in 38 cases), and atoms and radicals by 0.45 eV (12%, in 17). rev-vdW-DF2 did so by 21% and 13%. In 70 random cases, two searches that were at least as thorough as this one differed by over 0.05 eV in five (by up to 1.2 eV, or about 50%), and in a sixth only one of them found a minimum with the molecule whole. So a lower structure is missed in a few per cent or more. In 25 cases, 1.3 to 2 times the area moved the energy by 0.02 eV on average (1%), and 0.19 at most. On ten metallic faces two more held layers moved CO's and O's energies by 0.06 eV on average (2%), and by 0.13 at most.", "notes": ["The full, ordered layer is an idealised ending."], "adsorption_energy_eV": {"r²SCAN+rVV10": -0.58, "rev-vdW-DF2": -0.45, "vdW-DF2": -0.5}, "agreement": "The 3 functionals agree on the sign. They span 0.13 eV, or 22% of r²SCAN+rVV10's value.", "log10_of_the_desorption_rate_per_s": {"about": "Only an estimate, which takes the binding energy for the barrier. Its prefactor of 1e16 per second is assumed, and could be off by two or three powers of ten. Each 0.1 eV of error in the energy is about another, and r²SCAN+rVV10 mostly binds too strongly, so the true rate is probably higher, and may lie outside the range. A reaction may come first.", "150 °C": {"r²SCAN+rVV10": 9, "range_over_the_functionals": [9, 11]}, "300 °C": {"r²SCAN+rVV10": 11, "range_over_the_functionals": [11, 12]}}, "in_r²SCAN+rVV10": {"geometry": {"about": "A bond here is a distance within 0.4 Å of the sum of two covalent radii, or 0.3 Å with H.", "binding": "No atom of it is within bonding distance of the surface, and it has no ordinary hydrogen bond.", "pair_that_comes_nearest_to_a_bond_ang": {"adsorbate C to surface Ti": 3.96}, "height_of_its_lowest_C_over_the_outermost_F_ang": 2.7, "largest_move_in_the_slab_but_for_H_ang": {"F": 0.12}, "shortest_distance_to_its_periodic_images_ang": 4.71}, "parts_of_the_energy_eV": {"straining_the_slab": 0.02, "straining_the_adsorbate": 0.0, "between_its_periodic_images_without_the_slab": 0.0, "joining_the_two_in_those_shapes": -0.6}, "rVV10's_term_within_the_whole_eV": -0.42, "bader_charges_e": {"net_on_the_adsorbate's_atoms": 0.06}, "dipole_of_the_free_adsorbate_debye": 1.7, "work_function_clean_and_covered_eV": [4.33, 4.61], "d_band_centre_of_the_clean_site_from_the_fermi_level_eV": {"Ti": 0.68}, "other_relaxed_structures": [{"binding": "No atom of it is within bonding distance of the surface, and it has no ordinary hydrogen bond.", "energy_from_the_same_zero_eV": -0.55}], "structure": {"about": "In Å, from the slab's nearest atom, with z along the outward normal.", "cell_ang": [[10.347, 0.0, 0.0], [-5.174, 8.961, 0.0], [0.0, 0.0, 30.0]], "adsorbate": ["N 1.17 1.01 2.70", "C 1.86 -0.19 2.65", "C 3.26 -0.21 2.65", "C 3.95 -1.41 2.66", "C 3.26 -2.62 2.68", "C 1.87 -2.61 2.68", "C 1.17 -1.41 2.66", "H 0.22 0.98 2.36", "H 1.68 1.81 2.36", "H 3.81 0.73 2.64", "H 5.03 -1.41 2.65", "H 3.80 -3.56 2.69", "H 1.32 -3.54 2.68", "H 0.09 -1.41 2.67"], "nearest_atoms_of_the_slab": ["F 0.00 0.00 0.00", "F 2.57 1.49 -0.05", "F 5.21 -0.03 -0.05", "F 0.01 -3.04 -0.05", "F 5.21 -3.00 0.00", "F 0.02 2.94 -0.03", "F 2.59 -1.52 -0.17", "F 2.57 -4.51 -0.05", "F 5.19 2.98 0.01", "F 2.59 4.45 -0.12", "Ti 0.85 1.44 -1.31", "F -2.58 1.47 -0.12", "F -2.60 -1.51 -0.04"]}}, "as_the_other_functionals_relaxed_it": {"rev-vdW-DF2": {"lattice_longer_by_percent": 0.1, "distance_from_its_C_to_Ti_ang": 4.08}, "vdW-DF2": {"lattice_longer_by_percent": 2.5, "distance_from_its_C_to_Ti_ang": 4.13}}, "orbital_levels_from_the_vacuum_eV": {"about": "An empty level within 1.2 eV of the vacuum is left out.", "r²SCAN+rVV10": {"free_adsorbate": {"highest_filled": -5.13}}}, "runs_below": "They are those on the slab with its adsorbate, and any that ran out of memory. The references' had like inputs, and are left out with their warnings. The first steps were stopped after six on purpose, which the DFT code can call a failure.", "run_times": ["relaxations with a learned potential, and not DFT (122 atoms): 40 s on one shared H100.", "search for poses with the learned potential PET-MAD-S 1.6.0 and D3 (122 atoms): 2,209 s on 16 vCPUs (AMD EPYC).", "r²SCAN+rVV10 first steps from several poses in the DFT code, 3 runs (122 atoms): 691 to 2,120 s each on 8 vCPUs (Intel Xeon).", "r²SCAN+rVV10 relaxation, 4 runs (122 atoms): 77 to 302 s each on 8 vCPUs (AMD EPYC).", "run in the DFT code that needed more memory, 2 runs: 920 to 1,387 s each on 8 vCPUs (AMD EPYC, Intel Xeon).", "r²SCAN+rVV10 single point (122 atoms): 947 s on 16 vCPUs (Intel Xeon).", "r²SCAN+rVV10 single point, 3 runs (122 atoms): 673 to 964 s each on 8 vCPUs (Intel Xeon).", "rev-vdW-DF2 relaxation (122 atoms): 316 s on 8 vCPUs (Intel Xeon).", "rev-vdW-DF2 single point (122 atoms): 280 s on 8 vCPUs (Intel Xeon).", "vdW-DF2 relaxation (122 atoms): 428 s on 8 vCPUs (Intel Xeon).", "vdW-DF2 single point (122 atoms): 139 s on 8 vCPUs (AMD EPYC)."]}